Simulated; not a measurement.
{"formula": "Zr2Ni", "space_group": "I4/mcm", "property": "the elastic constants, and the bulk, shear and Young's moduli, in a hybrid", "method": {"name": "small strains in a hybrid, starting from the crystal as relaxed in HSEsol", "program": "dft", "run_in": "HSEsol", "as_run": ["The DFT code strained the relaxed crystal in HSEsol. Its stresses are corrected for a coarse k-mesh by runs of r²SCAN. r²SCAN has next to no gap there, so that correction is rough."], "by_quantity": ["elastic constant C₁₁, elastic constant C₁₂, elastic constant C₁₃, elastic constant C₃₃, elastic constant C₄₄, elastic constant C₆₆: HSEsol; from a calculation that gave no moduli"], "in_general": "The crystal is strained slightly along each independent direction, in the hybrid that relaxed it and its own magnetic order. Each cell's atoms are relaxed on a coarse k-mesh, and r²SCAN's change of stress on a fine one corrects for that, except in a magnetic or correlated insulator, or where a strain nearly closes r²SCAN's gap. The moduli are Hill's means at 0 K. The DFT code relaxes the crystal and each strained cell's atoms, and gives the stresses. Our own scripts combine them and fit the constants."}, "caution": "Some of these results are doubtful; see the notes after them.", "values": {"bulk_modulus_in_GPa": null, "shear_modulus_in_GPa": null, "Young's_modulus_in_GPa": null}, "structure": {"cell": {"a": 6.372, "c": 5.247}, "sites": [["Zr", "8h", 0.1647, 0.6647, 0], ["Ni", "4a", 0, 0, 0.25]], "relaxed_in": "HSEsol", "starting_structure": "a measured one from the Crystallography Open Database"}, "notes_on_the_results": {"notes": ["The DFT code strained the relaxed crystal in HSEsol. Its stresses are corrected for a coarse k-mesh by runs of r²SCAN. r²SCAN has next to no gap there, so that correction is rough.", "Elastic constants in GPa (atoms relaxed under strains of about 2%, x along a and y in the plane of a and b): C₁₁ = 172, C₁₂ = 160, C₁₃ = 87.0, C₃₃ = 180, C₄₄ = 23.6, C₆₆ = −2.7.", "The crystal is mechanically unstable, and has no moduli: the strain ε₆ lowers its energy.", "With 216 k-points on the coarse mesh in place of 125, it isn't clearly stable either."], "on_the_method": {"caveats": ["The crystal is mechanically unstable, and has no moduli: the strain ε₆ lowers its energy.", "With 216 k-points on the coarse mesh in place of 125, it isn't clearly stable either."]}}, "run_times": {"this_calculation": ["r²SCAN relaxation in a fixed cell for the elastic constants, 5 runs (6 atoms, 13×13×13 k-mesh): from 36 s (5 steps) to 72 s (6 steps) on 16 vCPUs, summing to 4.1 min.", "HSEsol relaxation in a fixed cell for the elastic constants, 4 runs (6 atoms, 5×5×5 k-mesh): from 57 s (3 steps) to 3.0 min (5 steps) on 16 vCPUs (AMD EPYC), summing to 7.3 min.", "r²SCAN single point for the elastic constants, 8 runs (6 atoms): from 3 s (5×5×5 k-mesh) to 13 s (6×6×6 k-mesh) on 4 vCPUs, summing to 64 s.", "r²SCAN single point for the elastic constants, 4 runs (6 atoms, 13×13×13 k-mesh): 8 to 29 s each on 16 vCPUs, summing to 69 s.", "HSEsol single point for the elastic constants, 4 runs (6 atoms, 6×6×6 k-mesh): 60 s to 1.9 min each on 16 vCPUs (Intel Xeon), summing to 6.3 min.", "Together these used 5.1 vCPU-hours."]}}